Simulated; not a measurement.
{"formula": "Tm4O4(BO3)Cl", "space_group": "P2_1/c", "property": "band gap under pressure", "method": {"name": "r²SCAN, from cells of slightly less and more volume with the shape and atoms relaxed, at 0 K", "program": "our DFT code", "known_error": "In our tests of r²SCAN on nine mostly stiff crystals without moments, the gap's dE/d ln V was on average 1.0 eV from the measured one and its dE/dP 7 meV per GPa, though a soft crystal's error per GPa can be many times that; none of those tests used our PAW files with 4f in the core."}, "notes": ["The remaining notes are on the crystal's structure and ground state.", "Tm is calculated as trivalent, with its 4f electrons held in the core, so their moment and levels are left out. Its PAW file is pslibrary's, regenerated with an added f projector that was set by agreement with VASP.", "Tm's empty 4f level may really lie below the conduction band, and narrow the gap.", "The gap in r²SCAN is usually too narrow, unless a real 4f level lies inside it."], "caution": "Some of these results are doubtful; see the notes after them.", "values": {"gap_slope_with_pressure_meV_per_GPa": null, "gap_slope_with_log_volume_eV": null, "least_direct_gap_slope_with_log_volume_eV": null, "hydrostatic_bulk_modulus_GPa": 113}, "structure": {"cell": {"a": 8.403, "b": 7.875, "c": 11.953, "beta": 118.92}, "sites": [["Tm", "4e", 0.0677, 0.1403, 0.4184], ["Tm", "4e", 0.0722, 0.6169, 0.4067], ["Tm", "4e", 0.295, 0.1239, 0.7768], ["Tm", "4e", 0.3178, 0.6147, 0.7778], ["B", "4e", 0.3701, 0.1317, 0.0859], ["O", "4e", 0.04, 0.1226, 0.5971], ["O", "4e", 0.0765, 0.6205, 0.5928], ["O", "4e", 0.1809, 0.1176, 0.2825], ["O", "4e", 0.1874, 0.6374, 0.2716], ["O", "4e", 0.2705, 0.1091, 0.9559], ["O", "4e", 0.3869, 0.2072, 0.6334], ["O", "4e", 0.4415, 0.5022, 0.6674], ["Cl", "4e", 0.3802, 0.6552, 0.0293]], "relaxed_in": "r²SCAN", "starting_structure": "a calculated one from the Materials Project"}, "ground_state": {"method": "r²SCAN", "program": "our DFT code", "energy_above_hull_meV_per_atom": 2, "band_gap_eV": 5.53, "magnetic_order_without_4f_moments": "none"}, "notes_on_the_results": {"notes": ["With 2% less and more volume (steps of 0.02 in ln V), and the shape and atoms relaxed, the pressure changes by +2.58 and −1.94 GPa, which is a bulk modulus of 113 GPa. Each 1% of volume changes a by 0.31%, b by 0.19% and c by 0.15%, and the angles too.", "The r²SCAN gap changes by +16 meV when squeezed and by −80 meV when stretched. Those make no single slope. The squeezed side alone gives a dE/d ln V of −0.81 eV and the stretched side −3.98, and neither counts as a result.", "The least direct gap changes by +14 meV when squeezed and by −115 meV when stretched. Those make no single slope. The squeezed side alone gives a dE/d ln V of −0.70 eV and the stretched side −5.75, and neither counts as a result."]}, "run_times": {"this_property": ["Our DFT code, r²SCAN relaxation in a fixed cell, 7 runs (52 atoms, 60 k-points): from 44 s (5 steps) to 2.2 min (6 steps) on 16 vCPUs, summing to 11 min.", "Our DFT code, r²SCAN single point with band energies, 3 runs (52 atoms, 18 k-points): from 37 s (bands at 49 k-points) to 85 s (bands at 38 k-points) on 16 vCPUs (Intel Xeon), summing to 2.9 min.", "Together these used 3.6 vCPU-hours."]}}